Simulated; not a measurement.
{"formula": "CuAuGa2Te4", "space_group": "I-4", "property": "large polarons", "method": {"name": "r²SCAN+rVV10, by Fröhlich's model and Feynman's solution of it, from the band masses, the Born charges and the vibrations at Γ, with the response to a field in r²SCAN", "program": "dft", "known_error": "In our tests on six simple semiconductors and halides, the electrons' coupling lay within 20% of the value that follows from measurements in five (listed by Devreese, arXiv:cond-mat/0004497) and was half of it in CuCl (whose measured phonon we took from memory), and holes, edges of d or f bands and compounds of Pb, Bi or Po weren't tested."}, "notes": ["Spin–orbit coupling is left out. Where an edge is made of the levels of Au or Te, other than s levels, it can change that carrier's mass severalfold, and the other values change with the mass.", "Masses are in electron masses, at the polar phonons' energy from each band edge, and α is the Fröhlich coupling. The model leaves out short-range forces, which can trap a carrier whatever its α.", "The remaining notes are on the crystal's structure and ground state.", "The ground state's two gaps alone don't show whether spin–orbit coupling has inverted the bands.", "r²SCAN+rVV10 puts Cu's and Ag's filled d levels too high, so such a compound's gap is typically 0.6 to 1.1 eV too narrow, and can close.", "With spin–orbit coupling a gap in r²SCAN+rVV10 is usually too narrow, unless the bands are inverted, so it needn't be nearer the real one than the gap without."], "caution": "Some of these results are doubtful; see the notes after them.", "values": {"electron_frohlich_coupling": 0.06, "electron_polaron_binding_meV": 1.2, "electron_polaron_mass_m_e": 0.042, "hole_frohlich_coupling": 0.181, "hole_polaron_binding_meV": 3.6, "hole_polaron_mass_m_e": 0.39, "mean_longitudinal_polar_phonon_meV": 20}, "structure": {"cell": {"a": 6.107, "c": 12.09}, "sites": [["Cu", "2a", 0, 0, 0], ["Au", "2c", 0, 0.5, 0.25], ["Ga", "2b", 0, 0, 0.5], ["Ga", "2d", 0, 0.5, 0.75], ["Te", "8g", 0.2388, 0.2494, 0.8797]], "relaxed_in": "r²SCAN+rVV10", "starting_structure": "a calculated one from the Open Quantum Materials Database"}, "ground_state": {"method": "r²SCAN+rVV10", "program": "dft", "energy_above_hull_meV_per_atom": 22, "magnetic_order": "none"}, "notes_on_the_results": {"notes": ["ε∞ is 13.42 and ε₀ is 15.8, and 1/ε∞ − 1/ε₀, as a mean over directions, is 0.0111. The longitudinal polar modes that screen most lie between 6 and 27 meV. One mean stands for them only roughly.", "Electrons, at Γ: the conductivity mass is 0.042, and α uses ⟨√m⟩² = 0.040. Summed over the polar modes, α is 0.06, and with a mean phonon of 20 meV the length √(ħ/2mω) is 69.3 Å. The polaron is bound by 1.2 meV, and its mass is 0.042.", "Holes, at Γ: the conductivity mass is 0.38, and α uses ⟨√m⟩² = 0.35, over 3 bands. Summed over the polar modes, α is 0.18, and with a mean phonon of 20 meV the length √(ħ/2mω) is 23.3 Å. The polaron is bound by 3.6 meV, and its mass is 0.39. By direction and band, the masses run from about 0.036 to 1.2 or more, so one mass stands for them only roughly.", "Each band within 0.12 eV of an edge is calculated out to 0.4 Å⁻¹ from it, and interpolated smoothly between the calculated directions. The conductivity mass is from the carriers' mean squared speed in those bands, by Boltzmann's weights. Their kT is set to two fifths of the phonons' energy, so that a parabolic band's current would be carried at that energy.", "For the coupling and the range of masses, a band is taken as a parabola in each direction, which understates α and the polaron's mass where it flattens further out. Where it doesn't reach the phonons' energy, the parabola is fitted where it comes nearest to that, and is rough. In the coupling, a split-off band counts by its Boltzmann factor at 300 K, or is left out if it's over 0.04 eV away and flat in some direction. A polaron's mass is the conductivity mass times the factor that Feynman's whole solution gives for the ellipsoid that best fits its band.", "With so narrow a calculated gap, ε∞ and a light band's mass can be far off, and the polarons' values with them.", "Spin–orbit coupling may invert the bands, and these values, which leave it out, could then be far off."]}, "run_times": {"this_property": ["r²SCAN+rVV10 finite-difference Γ-point phonons with their ground state (8 atoms, 200 k-points): 1.8 min on 16 vCPUs (AMD EPYC).", "r²SCAN DFPT permittivity and Born charges with their ground state (8 atoms, 200 k-points, further k-points of its own for the field's response): 1.8 min on 16 vCPUs (AMD EPYC).", "r²SCAN+rVV10 single point with band energies (8 atoms, 5×5×5 k-mesh, bands at 49 k-points): 52 s on 4 vCPUs (Intel Xeon).", "r²SCAN+rVV10 single point with band energies (8 atoms, 5×5×5 k-mesh, bands at 169 k-points): 77 s on 4 vCPUs (Intel Xeon).", "Together these used 67 vCPU-minutes."]}}